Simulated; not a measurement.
{"formula": "BiScNbO6", "space_group": "P4_2nm", "property": "magnetic ground state among collinear orders", "method": {"name": "r²SCAN", "program": "dft", "known_error": "On oxides and halides that come out as metals without a U in our tests, it told rightly whether a magnet has a net moment or is an antiferromagnet in 25 of 44, and gave moments to 32 of 38 that have no magnetic order. Its competing phases and elements may have used any of our builds. Put on one zero, their energies agreed within 0.13 meV per atom in nine of ten, but about one magnetic run in fifty ended in another state."}, "notes": ["The values leave out spin–orbit coupling."], "caution": "Some of these results are doubtful; see the notes after them.", "structure": {"cell": {"a": 4.864, "c": 9.818}, "sites": [["Bi", "2a", 0, 0, 0], ["Sc", "2a", 0, 0, 0.3297], ["Nb", "2a", 0, 0, 0.6667], ["O", "4c", 0.1814, 0.1814, 0.5021], ["O", "4c", 0.1958, 0.1958, 0.8109], ["O", "4c", 0.2086, 0.2086, 0.1696]], "relaxed_in": "r²SCAN", "starting_structure": "a calculated one from the Alexandria database"}, "values": {"magnetic_order": "none", "kind_of_order_is_decided_in_this_method": true, "net_moment_μB_per_formula_unit": 0.0}, "ground_state": {"method": "r²SCAN", "program": "dft", "energy_above_hull_meV_per_atom": 92}, "notes_on_the_results": {"notes": ["No lower state came from starting with parallel spins.", "By the formula's charges, its Bi has a partly filled s shell, so in the real crystal those ions may split into two valences and open a gap. In our tests BaBiO₃, SrBiO₃ and BiO₂ were metals with one Bi site, but had gaps in lower forms with two."]}}